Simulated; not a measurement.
{"formula": "FrAuPaTe3", "space_group": "Cmcm", "property": "magnetic ground state among collinear orders", "method": {"name": "r²SCAN+rVV10", "program": "dft", "known_error": "On compounds of Ce, Yb and the actinides in our tests, it told rightly whether a magnet has a net moment or is an antiferromagnet in 29 of 41, and gave moments to 30 of 43 that have no magnetic order."}, "notes": ["The moments are spins alone, and a site's is that within a sphere whose radius is about 0.4 of its atom's shortest bond.", "The values with spin–orbit coupling rest on a further run, with no atom moved and the spins started along c. All the others leave it out.", "Nearly all the compounds of Fr from which the hull is built are copies of like elements' compounds, so a missing competing phase is likelier than usual.", "Few compounds of Pa have been made, so a missing competing phase is likelier than usual.", "A partly filled 5f shell has several states in r²SCAN, and a calculation can end in one that is up to 0.1 eV per atom above the lowest, with another gap and another ranking of the magnetic orders.", "The moments on protactinium are the spins alone, without the orbital moment, which opposes the spin and is usually as large or larger. The real moments on protactinium, and their order, may be quite different, or they may vanish.", "The fillings of the 5f orbitals in these states weren't compared, so some of the difference between them may not be a coupling of the spins.", "With moments on an open 5f shell, the gap in r²SCAN+rVV10 was typically one to two thirds of HSE06's in our tests, both without spin–orbit coupling, which may narrow them.", "With spin–orbit coupling a gap in r²SCAN+rVV10 is usually too narrow, so it needn't be nearer the real one than the gap without."], "caution": "Some of these results are doubtful; see the notes after them.", "values": {"magnetic_order": "antiferromagnetic", "kind_of_order_is_decided_in_this_method": true, "net_moment_μB_per_formula_unit": 0.0, "site_moments_μB": {"Pa": [1.08, -1.08]}, "with_spin_orbit": {"sizes_of_spin_moments_μB": {"Pa": 0.98}}, "without_it_on_the_same_k_points": {"sizes_of_spin_moments_μB": {"Pa": 1.08}}, "list_of_orders": [{"order": "the ground state's order (spins opposed in all of the Pa–Pa pairs at 4.35 Å, all at 5.72 Å and half at 8.93 Å)", "energy_meV_per_magnetic_atom": -39}, {"order": "spins opposed in all of the Pa–Pa pairs at 4.35 Å, half at 5.72 Å and half at 8.93 Å", "energy_meV_per_magnetic_atom": -38}, {"order": "spins opposed in none of the Pa–Pa pairs at 4.35 Å, all at 5.72 Å and all at 8.93 Å", "energy_meV_per_magnetic_atom": -37}, {"order": "spins opposed in all of the Pa–Pa pairs at 4.35 Å, none at 5.72 Å and half at 8.93 Å", "energy_meV_per_magnetic_atom": -36}, {"order": "parallel spins", "energy_meV_per_magnetic_atom": 0}]}, "structure": {"cell": {"a": 4.449, "b": 17.055, "c": 11.511}, "sites": [["Fr", "4c", 0, 0.2513, 0.25], ["Au", "4c", 0, 0.537, 0.25], ["Pa", "4a", 0, 0, 0], ["Te", "4c", 0, 0.9364, 0.25], ["Te", "8f", 0, 0.3764, 0.548]], "relaxed_in": "r²SCAN+rVV10", "starting_structure": "a guess, made by putting other elements into another crystal's structure, with its cell estimated from like compounds, by learned potentials and a fit to DFT's volumes"}, "ground_state": {"method": "r²SCAN+rVV10", "program": "dft", "energy_above_hull_meV_per_atom": 0}, "notes_on_the_results": {"notes": ["By their coarse meshes of k-points, the list's energies can be several meV off.", "Spins are opposed in all of the Pa–Pa pairs at 4.45 Å and in all at 5.76 Å. The spins form alternating (112) layers, 3.4 Å apart.", "This is the lowest state found from ten collinear starts. The list's distances and energies, per Pa, are from rougher runs with fewer k-points, on the structure relaxed from parallel spins. With the two compared states relaxed and with the full k-points, this state lies 62 meV per Pa below parallel spins. The list leaves out further states, from −36 up. In the list, the state at 0 is a metal.", "The ground state's band edges weren't searched for again with spin–orbit coupling, so its gap with that may be too wide."]}}